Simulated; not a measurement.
{"formula": "Ni3AlO6", "space_group": "P-3m1", "property": "Bader charges", "method": {"name": "r²SCAN+U (U = 2.4 eV on Ni), with Bader's analysis of the density", "program": "our DFT code", "known_error": "In our tests on over 100 crystals, our DFT code's and VASP's mean charges of an element differed by 0.01 e in the median, and by about 0.3 e at most, in perchlorates, where our DFT code's match a calculation with all the electrons."}, "notes": ["Sites are numbered by element in the order of the structure's list, and are given only where an element's atoms differ by 0.05 e or more.", "A Bader charge is not an oxidation state: in a salt it's usually smaller, and in an alloy it also counts how the atoms share the space.", "Our own script averages the atoms' charges, and gives any maximum of the density on a bond between two like atoms of a non-metal or metalloid to those atoms.", "Electrons between the atoms, as in an electride, count as an atom's unless the density has a maximum there.", "The remaining notes are on the crystal's structure and ground state.", "r²SCAN+U can choose the wrong magnetic order, or give one to a crystal that really has none."], "caution": "The crystal's structure or ground state is in some doubt; see the notes after the results.", "values": {"mean_charges_e": {"Ni": 1.46, "Al": 2.56, "O": -1.16}, "charges_of_unlike_sites_e": {"Ni1": 1.35, "Ni2": 1.48, "Ni3": 1.47, "Ni4": 1.47, "O1": -1.36, "O2": -1.41, "O3": -0.87, "O4": -1.31, "O5": -1.29, "O6": -0.82}, "mean_basin_volumes_Å3": {"Ni": 7.4, "Al": 3.8, "O": 12.2}}, "structure": {"cell": {"a": 5.686, "c": 14.121}, "sites": [["Ni", "1a", 0, 0, 0], ["Ni", "2d", "1/3", "2/3", 0.3283], ["Ni", "3f", 0.5, 0, 0.5], ["Ni", "6i", 0.1695, 0.8305, 0.1654], ["Al", "2c", 0, 0, 0.3698], ["Al", "2d", "1/3", "2/3", 0.9474], ["O", "2c", 0, 0, 0.247], ["O", "2d", "1/3", "2/3", 0.0719], ["O", "2d", "1/3", "2/3", 0.5599], ["O", "6i", 0.1599, 0.8401, 0.9076], ["O", "6i", 0.173, 0.827, 0.4132], ["O", "6i", 0.4786, 0.5214, 0.2394]], "relaxed_in": "r²SCAN+U (U = 2.4 eV on Ni)", "starting_structure": "a calculated one from the Materials Project"}, "ground_state": {"method": "r²SCAN+U", "program": "our DFT code", "energy_above_hull_meV_per_atom": 82, "magnetic_order": "ferromagnetic"}, "notes_on_the_results": {"notes": ["The remaining notes are on the crystal's structure and ground state.", "The Ni ions lie on a symmetry axis and, by a rough count from the net moment, may have their d level partly filled, and no run started from a Jahn–Teller distortion that alternates from ion to ion. So r²SCAN+U could have missed a gap that needs such a distortion, or an order of the orbitals or charges.", "The crystal comes out as a metal with its U, which suits insulators: a U favours moments, and an order of charges or orbitals that would open a gap can be missed."]}, "run_times": {"this_property": ["Our DFT code, r²SCAN+U single point with Bader charges (40 atoms, 288 k-points, spin-polarised): 2.5 min on 16 vCPUs (AMD EPYC)."]}}